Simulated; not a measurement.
{"formula": "Rb3H2(BH4)", "space_group": "Cmc2_1", "property": "relaxed structure and formation energy", "method": {"name": "r²SCAN", "program": "dft", "known_error": "On compounds other than oxides and halides in our tests, it missed measured formation enthalpies by 0.06 eV per atom and volumes by 1.6% on average. Its competing phases and elements may have used any of our builds. Put on one zero, their energies agreed within 0.13 meV per atom in nine of ten, but about one magnetic run in fifty ended in another state."}, "notes": ["The hull is built from a list of measured and predicted phases of these elements, in the same method. Most of those were relaxed by a learned potential and then loosely by DFT, which in a few left the potential's cell as it was.", "The formation energy leaves out zero-point energy, which matters with so much hydrogen.", "A label such as Rb1 counts that element's sites, in the structure's order.", "The formation energy is relative to bcc Rb, α-rhombohedral B and H₂ molecules.", "Our list of phases has no other structure of this formula, so none was compared.", "The gap in r²SCAN is typically 20 to 30% too narrow, by our tests."], "values": {"formation_energy_eV_per_atom": -0.35, "energy_above_hull_meV_per_atom": 26, "cohesive_energy_eV_per_atom": 2.59, "band_gap_eV": 3.88, "gap_is_direct": false, "least_direct_gap_eV": 3.97, "density_g_per_cm3": 2.32, "volume_Å3_per_atom": 19.56, "magnetic_order": "none", "dimensions_of_bonding": 3, "is_polar": true, "nearest_neighbours_Å": {"B–H": 1.22, "Rb–H": 2.85}, "neighbours": {"Rb1": "9 H at 2.88 to 3.07 Å", "Rb2": "7 H at 2.85 to 3.12 Å", "B": "4 H (1 at 1.22 and 3 at 1.23 Å)", "H1 and H3": "1 B at 1.22 to 1.23 Å and 3 Rb at 2.89 to 3.04 Å", "H2": "1 B at 1.23 Å and 4 Rb (2 at 3.03 and 2 at 3.12 Å)", "H4": "5 Rb at 2.85 to 3.07 Å"}, "shortest_distances_of_other_pairs_Å": {"Rb–B": 3.17, "Rb–Rb": 3.8}, "lowest_mixture_of_other_formulas": [{"formula": "RbBH4", "space_group": "P4_2/nmc", "share_of_atoms": 0.6, "formation_energy_eV_per_atom": -0.454, "structure_is_by_analogy": true}, {"formula": "RbH", "space_group": "Fm-3m", "share_of_atoms": 0.4, "formation_energy_eV_per_atom": -0.257, "structure_is_from": "the Materials Project"}], "energy_above_that_mixture_meV_per_atom": 26}, "structure": {"cell": {"a": 12.436, "b": 8.317, "c": 7.564}, "sites": [["Rb", "4a", 0, 0.0211, 0], ["Rb", "8b", 0.1844, 0.413, 0.4262], ["B", "4a", 0, 0.335, 0.7619], ["H", "4a", 0, 0.3615, 0.9207], ["H", "4a", 0, 0.4628, 0.6814], ["H", "8b", 0.0807, 0.2571, 0.7251], ["H", "8b", 0.1675, 0.1152, 0.2421]], "relaxed_in": "r²SCAN", "before_relaxation": {"source": "a calculated one from the Alexandria database", "space_group": "Cmc2_1", "cell": {"a": 12.416, "b": 8.456, "c": 7.565}, "sites": [["Rb", "4a", 0, 0.0253, 0], ["Rb", "8b", 0.1858, 0.4012, 0.4181], ["B", "4a", 0, 0.3362, 0.759], ["H", "4a", 0, 0.3645, 0.9184], ["H", "4a", 0, 0.4615, 0.6758], ["H", "8b", 0.0812, 0.2587, 0.7229], ["H", "8b", 0.1683, 0.1069, 0.2416]]}}, "notes_on_the_results": {"notes": ["DFT reaches this structure both by itself and after a learned potential has taken the relaxation's first steps. No distortion of lower symmetry was looked for, except any that an order of spins or orbitals brings, so the crystal may be unstable against one.", "No moments survive from a start with parallel spins.", "The band gap is indirect, from Γ to a point near k = (0, 0.64, 0). The least direct gap lies at a point near k = (0, 0.72, 0). Here k is in the reciprocal axes of the conventional cell."]}, "run_times": {"relaxation_and_ground_state": ["The learned potential PET-MAD, first guess at the structure, which DFT may not use (20 atoms): 12 s on 4 vCPUs (AMD EPYC).", "r²SCAN single point, 2 runs (20 atoms, 3×3×3 k-mesh, spin-polarised): 14 to 15 s each on 4 vCPUs (AMD EPYC).", "r²SCAN single point (20 atoms, 5×5×5 k-mesh): 11 s on 16 vCPUs (Intel Xeon).", "r²SCAN relaxation (20 atoms, 3×3×3 k-mesh, 7 steps): 8 s on 16 vCPUs (Intel Xeon).", "r²SCAN relaxation (20 atoms, 16 k-points, 4 steps): 16 s on 4 vCPUs (AMD EPYC).", "r²SCAN single point with band energies (20 atoms, 3×3×3 k-mesh, bands at 57 k-points): 11 s on 16 vCPUs (Intel Xeon).", "r²SCAN single point with band energies, 2 runs (20 atoms, 3×3×3 k-mesh): 10 s (bands at 8 k-points) and 11 s (bands at 13 k-points) on 4 vCPUs (AMD EPYC).", "Together these used 13 vCPU-minutes."]}}